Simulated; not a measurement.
{"formula": "Ra2CuCl6", "space_group": "P2_1/c", "property": "refractive index and optical absorption", "method": {"name": "r²SCAN+rVV10 by independent particles, moved to HSE06's gap, without excitons, local fields, phonons or spin–orbit coupling", "program": "dft", "known_error": "We have no test on magnets, and in our tests on 54 other crystals with direct gaps over 1.2 eV, it missed the refractive index measured below the gap by 3% on average."}, "notes": ["The onsets share the error of HSE06's gap. In our tests on 44 magnetic insulators of 3d metals, HSE06 missed the measured gap, mostly an edge of absorption, by 0.7 eV on average, and was usually too wide.", "The remaining notes are on the crystal's structure and ground state.", "Nearly all the compounds of Ra from which the hull is built are copies of like elements' compounds, so a missing competing phase is likelier than usual.", "Without a U, the gap in r²SCAN+rVV10 of a compound with moments on an open d shell can be several times too narrow.", "r²SCAN+rVV10 can choose the wrong magnetic order, or give one to a crystal that really has none."], "caution": "Some of these results are doubtful; see the notes after them.", "structure": {"cell": {"a": 6.469, "b": 8.33, "c": 11.493, "beta": 122.83}, "sites": [["Ra", "4e", 0.2891, 0.1088, 0.7353], ["Cu", "2a", 0, 0, 0], ["Cl", "4e", 0.1626, 0.01, 0.2335], ["Cl", "4e", 0.2265, 0.6901, 0.046], ["Cl", "4e", 0.3358, 0.1456, 0.0331]], "relaxed_in": "r²SCAN+rVV10", "starting_structure": "a guess, made by putting other elements into another crystal's structure, with its cell estimated from like compounds, by learned potentials and a fit to DFT's volumes"}, "values": {"refractive_index_at_long_wavelengths": 1.76, "electronic_permittivity": 3.11, "refractive_index_at_589_nm": 1.8, "refractive_index_at_589_nm_by_polarisation": {"along b": 1.76, "at 3° from a": 1.8, "nearly perpendicular to the ab plane": 1.84}, "birefringence_at_long_wavelengths": 0.065, "birefringence_at_589_nm": 0.083, "abbe_number": 23, "onset_of_direct_absorption_at_1_per_μm_eV": 3.07, "onset_above_band_gap_eV": 0.16, "onset_of_direct_absorption_at_10_per_μm_eV": 3.13, "direct_absorption_at_589_nm_per_μm": 0, "efficiency_of_an_ideal_solar_cell_0.5_μm_thick_by_direct_absorption_percent": 1.8}, "ground_state": {"method": "r²SCAN+rVV10", "program": "dft", "energy_above_hull_meV_per_atom": 13, "magnetic_order": "ferromagnetic", "kind_of_order_is_decided_in_this_method": false}, "notes_on_the_results": {"notes": ["Every transition is moved up by 1.82 eV, which makes the least direct gap 3.02 eV, as in HSE06. The band gap in HSE06 is 2.91 eV, and without a phonon or the flip of a spin nothing is absorbed between the two.", "The transition across r²SCAN+rVV10's least direct gap, at Γ, is forbidden or nearly so: its Kane energy 2|p|²/m is under 0.01 eV. No transition at that point up to 3.0 eV higher has a mean Kane energy of 1 eV.", "The polarisations' onsets lie close together: their spread, from where one reaches 1 per μm to where all do, is 0.01 eV.", "Up to 10 eV, the mean ε₂, smoothed by 0.1 eV, has peaks of 0.37 at 3.1 eV, 0.94 at 3.9 eV, 0.62 at 4.7 eV and 1.4 at 6.0 eV.", "Sunlight (AM1.5G) offers 2.4 mA/cm² above the band gap of 2.91 eV, of which a film 500 nm thick on a mirror, with no reflection at its front, absorbs 0.8 by direct transitions. With only the radiative loss of a perfect absorber with that gap, a film's efficiency would be 1.8%. That is as uncertain as the absorption near the edge.", "The shift exceeds the gap that it corrects, so the strength of the absorption near the edge is uncertain. Where that absorption is strong, the index is uncertain too, even at long wavelengths. In a magnet one shift for all transitions is crude, and those within an ion's own shell, which colour many such crystals, are missing.", "The remaining notes are on the crystal's structure and ground state.", "Started from a learned potential's guess instead, DFT relaxes the crystal into another form, with space group P4_2/mnm and 25.32 Å³ per atom, which is 6 meV per atom lower, and which the energy above the hull doesn't count.", "The magnetic order is undecided, since the lowest states are too close to rank with confidence."]}, "run_times": {"this_property": ["HSE06 single point (18 atoms, 12 k-points, spin-polarised): 37 s on 32 vCPUs (Intel Xeon).", "r²SCAN+rVV10 single point with independent-particle optics, 2 runs (18 atoms, 96 k-points, spin-polarised): 2.2 min (1 k-point for the optics, 49 empty bands) and 27 min (112 empty bands, k·p interpolation between the k-points) on 16 vCPUs (Intel Xeon).", "Together these used 8.0 vCPU-hours."]}}